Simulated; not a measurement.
{"formula": "MnFe4", "space_group": "I4/m", "property": "a calculation that gave no result", "of": {"calculation": "magnetocrystalline anisotropy", "settings": {"functional": "r2SCAN", "self-consistent": false}}, "method": {"name": "magnetocrystalline anisotropy, for the crystal as relaxed in r²SCAN", "program": "dft"}, "notes": ["The remaining notes are on the crystal's structure and ground state.", "r²SCAN puts the magnetic metals Cr, Fe and Co too low in energy beside many of their compounds, so one that has been made can seem unstable, most of all where that element is among its competing phases.", "r²SCAN can give a metal moments that are too large, or that the real one lacks, and can choose the wrong order."], "caution": "The crystal's structure or ground state is in some doubt; see the notes after the results.", "structure": {"cell": {"a": 6.538, "c": 2.895}, "sites": [["Mn", "2a", 0, 0, 0], ["Fe", "8h", 0.1893, 0.3891, 0]], "relaxed_in": "r²SCAN", "starting_structure": "a calculated one from the Alexandria database"}, "ground_state": {"method": "r²SCAN", "program": "dft", "energy_above_hull_meV_per_atom": 84, "magnetic_order": "ferromagnetic"}, "notes_on_the_results": {"notes": ["The anisotropy is not settled, since the spins' response to spin–orbit coupling comes out unstable. An unstable response may be the method's fault, or the calculated collinear order may be no minimum.", "The remaining notes are on the crystal's structure and ground state.", "The crystal's relaxation moved far from the starting structure."]}, "run_times": {"this_calculation": ["r²SCAN single point with force-theorem magnetic anisotropy, stopped by an error, 3 runs (5 atoms, 648 k-points, spin-polarised): 16 to 30 s each on 16 vCPUs, summing to 65 s."]}}